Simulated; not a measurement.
{"formula": "Ti3TaCo4", "space_group": "R-3m", "property": "relaxed structure and formation energy", "method": {"name": "r²SCAN", "program": "dft", "known_error": "On magnetic metals in our tests, it missed measured formation enthalpies by 0.08 eV per atom and volumes by 2% on average. Its competing phases and elements may have used any of our builds. Put on one zero, their energies agreed within 0.13 meV per atom in nine of ten, but about one magnetic run in fifty ended in another state."}, "notes": ["The values with spin–orbit coupling rest on a further run, with no atom moved and the spins started along c. All the others leave it out.", "The hull is built from a list of measured and predicted phases of these elements, in the same method. Most of those were relaxed by a learned potential and then loosely by DFT, which in a few left the potential's cell as it was.", "In our tests the cohesive energies of 22 transition metals missed by 0.4 eV per atom on average, and a compound carries its elements' errors in proportion.", "The states at the Fermi level are averaged over about 0.1 eV.", "A label such as Ti1 counts that element's sites, in the structure's order.", "The formation energy is relative to ω-Ti (lower in r²SCAN than its usual form), bcc Ta and ferromagnetic fcc Co (lower in r²SCAN than its usual form).", "Our list of phases has no other structure of this formula, so none was compared.", "r²SCAN puts the magnetic metals Cr, Fe and Co too low in energy beside many of their compounds, so one that has been made can seem unstable, most of all where that element is among its competing phases. In our tests, the formation energies of CoSb, Co₂P, Zr₂Co, HfCo₂, FeGe, FeSi and Cr₃Si lay about 0.1 to 0.2 eV per atom above measured ones, but those of Pt's alloys with Cr or Fe (CrPt₃, FePt, FePt₃ and Fe₃Pt) lay about as far below.", "r²SCAN can give a metal moments that are too large, or that the real one lacks, and can choose the wrong order."], "structure": {"cell": {"a": 4.255, "c": 20.848}, "sites": [["Ti", "3a", 0, 0, 0], ["Ti", "6c", 0, 0, 0.251], ["Ta", "3b", 0, 0, 0.5], ["Co", "6c", 0, 0, 0.1244], ["Co", "6c", 0, 0, 0.3744]], "relaxed_in": "r²SCAN", "before_relaxation": {"source": "a calculated one from the Alexandria database", "space_group": "R-3m", "cell": {"a": 4.178, "c": 21.298}, "sites": [["Ti", "3a", 0, 0, 0], ["Ti", "6c", 0, 0, 0.2489], ["Ta", "3b", 0, 0, 0.5], ["Co", "6c", 0, 0, 0.1146], ["Co", "6c", 0, 0, 0.3726]]}}, "values": {"formation_energy_eV_per_atom": -0.345, "energy_above_hull_meV_per_atom": 13, "cohesive_energy_eV_per_atom": 5.46, "band_gap_eV": 0.0, "states_at_fermi_level_per_eV_per_atom": 0.69, "unenhanced_sommerfeld_coefficient_mJ_per_K2_per_mol_of_atoms": 1.63, "density_g_per_cm3": 8.54, "volume_Å3_per_atom": 13.62, "magnetic_order": "ferromagnetic", "kind_of_order_is_decided_in_this_method": true, "net_moment_μB_per_formula_unit": 4.62, "formation_energy_with_spin_orbit_eV_per_atom": -0.347, "band_gap_with_spin_orbit_eV": 0.0, "states_at_fermi_level_with_spin_orbit_per_eV_per_atom": 0.7, "dimensions_of_bonding": 3, "is_polar": false, "nearest_neighbours_Å": {"Ti–Co": 2.57, "Ta–Co": 2.61}, "neighbours": {"Ti1": "8 Co (2 at 2.59 and 6 at 2.60 Å) and 6 Ti at 3.00 Å", "Ti2": "8 Co at 2.57 to 2.64 Å, 3 Ti at 3.00 Å and 3 Ta at 3.02 Å", "Ta": "8 Co (6 at 2.61 and 2 at 2.62 Å) and 6 Ti at 3.02 Å", "Co1": "5 Ti (1 at 2.59, 3 at 2.61 and 1 at 2.64 Å), 3 Ta at 2.61 Å and 6 Co (3 at 3.01 and 3 at 3.02 Å)", "Co2": "7 Ti (1 at 2.57 and 6 at 2.60 Å), 1 Ta at 2.62 Å and 6 Co (3 at 2.99 and 3 at 3.01 Å)"}, "lowest_mixture_of_other_formulas": [{"formula": "TiCo", "space_group": "Pm-3m", "share_of_atoms": 0.75, "formation_energy_eV_per_atom": -0.408, "structure_is_from": "the Materials Project"}, {"formula": "TaCo", "space_group": "Pm-3m", "share_of_atoms": 0.25, "formation_energy_eV_per_atom": -0.207, "structure_is_from": "the Materials Project"}], "energy_above_that_mixture_meV_per_atom": 13}, "notes_on_the_results": {"notes": ["DFT reaches this structure both by itself and after a learned potential has taken the relaxation's first steps. No distortion of lower symmetry was looked for, except any that an order of spins or orbitals brings, so the crystal may be unstable against one."]}, "run_times": {"relaxation_and_ground_state": ["The learned potential PET-OMat, first guess at the structure, which DFT may not use (8 atoms): 11 s on 4 vCPUs (AMD EPYC).", "r²SCAN single point, 8 runs (8 atoms): from 8 s (500 k-points, light settings) to 29 s (864 k-points, spin-polarised) on 4 vCPUs (AMD EPYC), summing to 2.1 min.", "r²SCAN single point, 14 runs (16 atoms, spin-polarised): from 9 s (256 k-points, light settings) to 35 s (384 k-points) on 16 vCPUs (AMD EPYC), summing to 4.3 min.", "r²SCAN relaxation, 5 runs (spin-polarised): from 10 s (8 atoms, 196 k-points, 5 steps) to 59 s (16 atoms, 384 k-points, 4 steps) on 16 vCPUs (AMD EPYC), summing to 2.3 min.", "r²SCAN single point (8 atoms, 108 k-points, spin-polarised): 15 s on 4 vCPUs (AMD EPYC).", "r²SCAN single point with band energies (8 atoms, 864 k-points, bands at 213 k-points, spin-polarised): 13 s on 16 vCPUs (AMD EPYC).", "r²SCAN single point with density of states (8 atoms, 196 k-points, 1,568-point k-mesh for the density of states, spin-polarised): 11 s on 16 vCPUs (AMD EPYC).", "r²SCAN+SOC single point with density of states (8 atoms, 196 k-points, 1,568-point k-mesh for the density of states): 25 s on 16 vCPUs (AMD EPYC).", "Together these used 2.2 vCPU-hours."]}}